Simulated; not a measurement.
{"formula": "W5NiIr4", "space_group": "P4/mmm", "property": "relaxed structure and formation energy", "method": {"name": "r²SCAN", "program": "dft", "known_error": "On alloys and other crystals with few anions or none in our tests, it missed measured formation enthalpies by 0.05 eV per atom and volumes by 1.5% on average. Its competing phases and elements may have used any of our builds. Put on one zero, their energies agreed within 0.13 meV per atom in nine of ten, but about one magnetic run in fifty ended in another state."}, "notes": ["A learned potential took the relaxation's first steps, and DFT finished it. No distortion of lower symmetry was looked for, except any that an order of spins or orbitals brings, so the crystal may be unstable against one.", "The values with spin–orbit coupling rest on a further run, with no atom moved. All the others leave it out.", "The hull is built from a list of measured and predicted phases of these elements, in the same method. Most of those were relaxed by a learned potential and then loosely by DFT, which in a few left the potential's cell as it was.", "In our tests the cohesive energies of 22 transition metals missed by 0.4 eV per atom on average, and a compound carries its elements' errors in proportion.", "The states at the Fermi level are averaged over about 0.1 eV.", "A label such as W1 counts that element's sites, in the structure's order.", "The formation energy is relative to bcc W, ferromagnetic fcc Ni and fcc Ir.", "Our list of phases has no other structure of this formula, so none was compared."], "structure": {"cell": {"a": 2.746, "c": 19.291}, "sites": [["W", "1a", 0, 0, 0], ["W", "2g", 0, 0, 0.2033], ["W", "2g", 0, 0, 0.4065], ["Ni", "1d", 0.5, 0.5, 0.5], ["Ir", "2h", 0.5, 0.5, 0.1017], ["Ir", "2h", 0.5, 0.5, 0.3049]], "relaxed_in": "r²SCAN", "before_relaxation": {"source": "a calculated one from the Alexandria database", "space_group": "P4/mmm", "cell": {"a": 2.772, "c": 19.397}, "sites": [["W", "1a", 0, 0, 0], ["W", "2g", 0, 0, 0.2034], ["W", "2g", 0, 0, 0.407], ["Ni", "1d", 0.5, 0.5, 0.5], ["Ir", "2h", 0.5, 0.5, 0.1019], ["Ir", "2h", 0.5, 0.5, 0.3056]]}}, "values": {"formation_energy_eV_per_atom": -0.195, "energy_above_hull_meV_per_atom": 59, "cohesive_energy_eV_per_atom": 7.49, "band_gap_eV": 0.0, "states_at_fermi_level_per_eV_per_atom": 0.53, "unenhanced_sommerfeld_coefficient_mJ_per_K2_per_mol_of_atoms": 1.24, "density_g_per_cm3": 19.93, "volume_Å3_per_atom": 14.55, "magnetic_order": "none", "list_of_orders": [{"order": "parallel spins (0.2 μB on Ni)", "energy_meV_per_magnetic_atom": -2.3}, {"order": "no moments", "energy_meV_per_magnetic_atom": 0}], "formation_energy_with_spin_orbit_eV_per_atom": -0.186, "band_gap_with_spin_orbit_eV": 0.0, "states_at_fermi_level_with_spin_orbit_per_eV_per_atom": 0.55, "dimensions_of_bonding": 3, "is_polar": false, "nearest_neighbours_Å": {"W–Ni": 2.65, "Ir–Ir": 2.75, "W–W": 2.75}, "neighbours": {"W1": "4 W at 2.75 Å and 8 Ir at 2.76 Å [cuboctahedron]", "W2": "4 W at 2.75 Å and 8 Ir at 2.76 Å [cuboctahedron]", "W3": "4 Ni at 2.65 Å, 4 W at 2.75 Å and 4 Ir at 2.76 Å [cuboctahedron]", "Ni": "8 W at 2.65 Å and 4 Ni at 2.75 Å [cuboctahedron]", "Ir1": "4 Ir at 2.75 Å and 8 W at 2.76 Å [cuboctahedron]", "Ir2": "4 Ir at 2.75 Å and 8 W at 2.76 Å [cuboctahedron]"}, "shortest_distances_of_other_pairs_Å": {"Ni–Ir": 3.76}, "lowest_mixture_of_other_formulas": [{"formula": "WIr", "space_group": "Pmma", "share_of_atoms": 0.7, "formation_energy_eV_per_atom": -0.301, "structure_is_from": "the Materials Project"}, {"formula": "WNi2Ir", "space_group": "Pmn2_1", "share_of_atoms": 0.2, "formation_energy_eV_per_atom": -0.214, "structure_is_from": "our own calculations"}, {"formula": "W", "share_of_atoms": 0.1}], "energy_above_that_mixture_meV_per_atom": 59}, "notes_on_the_results": {"notes": ["This is the lowest state found from nine collinear starts. The list's distances and energies, per Ni, are from rougher runs with fewer k-points, on the structure relaxed from parallel spins. With the two compared states relaxed and with the full k-points, none of them keeps its moments."]}, "run_times": {"relaxation_and_ground_state": ["The learned potential PET-OMat, first guess at the structure, which DFT may not use (10 atoms): 6 s on 4 vCPUs (AMD EPYC).", "r²SCAN single point, 12 runs: from 7 s (10 atoms, 256 k-points, light settings) to 29 s (20 atoms, 121 k-points, spin-polarised, light settings) on 4 vCPUs (Intel Xeon), summing to 3.0 min.", "r²SCAN single point, 7 runs (spin-polarised): from 15 s (20 atoms, 128 k-points, light settings) to 2.4 min (40 atoms, 162 k-points, light settings) on 16 vCPUs (Intel Xeon), summing to 6.0 min.", "r²SCAN relaxation (10 atoms, 256 k-points, 5 steps): 20 s on 4 vCPUs (Intel Xeon).", "r²SCAN single point with band energies (10 atoms, 288 k-points, bands at 177 k-points): 10 s on 16 vCPUs (Intel Xeon).", "r²SCAN single point with density of states (10 atoms, 162 k-points, 1,296-point k-mesh for the density of states): 22 s on 4 vCPUs (Intel Xeon).", "r²SCAN+SOC single point with density of states (10 atoms, 162 k-points, 1,296-point k-mesh for the density of states): 30 s on 16 vCPUs (Intel Xeon).", "Together these used 2.0 vCPU-hours."]}}